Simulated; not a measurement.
{"formula": "HfZrBiAs", "space_group": "P6_3mc", "property": "orbital make-up of the electronic states", "method": {"name": "r²SCAN, with Löwdin's projections of the states", "program": "our DFT code", "known_error": "In our tests on 61 crystals, our DFT code and VASP agreed within 0.05 eV on a centre and 1 point on a share nine times in ten, but another choice of orbitals often changes a share by 10 to 60% of itself, and typically moves a centre by 0.1 eV, or by 0.3 for an early metal's d and 0.7 for a metal's p."}, "notes": ["Our DFT code projects the states on free atoms' orbitals, made orthogonal by Löwdin's method, and our own script averages over energy, so counts and shares are approximate.", "A shell's centre is the mean energy of the middle 80% of its filled states, over all its element's atoms, and its marks are the means around their 10% and 90% points. Its count includes its share of the bonds, so a formally empty shell has one too.", "Energies are from the Fermi level, and states are counted down to −17 eV. A shell may have gaps between its marks, so its centre is a mean and needn't be a level. Weight in a distant band can pull a mark far out, and the centre too.", "Densities of states are of both spins, and are converged to about 5%, except beside narrow peaks and in dips. Those at the Fermi level are averaged over about 0.1 eV, so beside a steep edge they take in its tail.", "The rest of the states lies in shells that aren't named, such as most elements' outer s, or in no orbital, as between the atoms. Most metals' empty p shells aren't projected on, so their neighbours' counts and shares take in part of that weight.", "These states are calculated without spin–orbit coupling, which would split Bi 6p and Hf 5d."], "structure": {"cell": {"a": 3.952, "c": 13.466}, "sites": [["Hf", "2b", "1/3", "2/3", 0], ["Zr", "2b", "1/3", "2/3", 0.2933], ["Bi", "2b", "1/3", "2/3", 0.6453], ["As", "2a", 0, 0, 0.399]], "relaxed_in": "r²SCAN", "starting_structure": "a calculated one from the Open Quantum Materials Database"}, "values": {"filled_shells": {"Hf 5d": {"electrons_per_atom": 3.1, "centre_eV": -2.83, "lower_mark_eV": null, "upper_mark_eV": -0.5}, "Zr 4d": {"electrons_per_atom": 3.2, "centre_eV": -2.56, "lower_mark_eV": null, "upper_mark_eV": -0.4}, "Bi 6s": {"electrons_per_atom": 1.6, "centre_eV": -11.33, "lower_mark_eV": -12.1, "upper_mark_eV": -9.8}, "Bi 6p": {"electrons_per_atom": 3.6, "centre_eV": -2.93, "lower_mark_eV": -5.0, "upper_mark_eV": -1.2}, "As 4s": {"electrons_per_atom": 1.5, "centre_eV": -12.12, "lower_mark_eV": -12.9, "upper_mark_eV": -10.7}, "As 4p": {"electrons_per_atom": 3.7, "centre_eV": -4.25, "lower_mark_eV": -5.7, "upper_mark_eV": -2.8}}, "states_at_the_fermi_level_per_eV_per_atom": 0.26, "mean_states_per_eV_per_atom_in_ranges_from_the_fermi_level": {"−1.5 to 0 eV": 0.46, "−0.3 to 0 eV": 0.29, "0 to 0.3 eV": 0.23, "0 to 1.5 eV": 0.48}, "shares_at_the_fermi_level_percent": {"Zr 4d": 50, "Hf 5d": 40, "Bi 6p": 4, "As 4p": 2, "Bi 6s": 1, "the rest": 4}, "states_at_the_fermi_level_per_eV_per_atom_of_its_element": {"Hf 5d": 0.41, "Zr 4d": 0.51, "Bi 6s": 0.005, "Bi 6p": 0.037, "As 4s": 0.001, "As 4p": 0.02}}, "ground_state": {"method": "r²SCAN", "program": "our DFT code", "energy_above_hull_meV_per_atom": 0, "magnetic_order": "none"}, "notes_on_the_results": {"notes": ["Part of Hf 5d lies far down, among the s bands, which pull its lower mark down to −8.3 eV, so that isn't given as a value.", "Part of Zr 4d lies far down, among the s bands, which pull its lower mark down to −7.2 eV, so that isn't given as a value.", "Within 1.5 eV of the Fermi level the density of states, per eV and atom and averaged over about 0.1 eV, is highest (0.97) at the upper end of that range. Within 1.5 eV of the Fermi level it is lowest (0.23) at +0.15 eV."]}, "run_times": {"this_property": ["Our DFT code, r²SCAN single point with density of states (8 atoms, 300 k-points, 1,805-point k-mesh for the density of states): 2.1 min on 4 vCPUs (Intel Xeon)."]}}